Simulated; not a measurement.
{"formula": "CeS2I2", "space_group": "P-1", "property": "one free layer's structure and bands, and the energy to peel it off the crystal", "method": {"name": "r²SCAN+rVV10, with HSE06 for the gap that is marked so", "program": "dft", "known_error": "In our tests its exfoliation energies lay within the wide scatter of measurements for three crystals and 35% under the one measurement for a fourth, the gaps of 11 monolayers were on average a fifth narrower than tunnelling spectra give on a substrate (which itself narrows them), and the ionisation energies of three dichalcogenides were within 0.15 eV of the usual values on a substrate, so that with the narrow gaps their affinities came out 0.4 to 0.6 eV too large, while wide-gap BN's ionisation energy was 1.5 eV too small. Those tests were all without HSE06."}, "notes": ["Here k is in the reciprocal vectors of the layer's cell.", "The layer's other figures leave out spin–orbit coupling.", "The shortest contact between the crystal's layers is S–I.", "The layer was relaxed with about 14 Å of vacuum between its images, keeping its symmetry, and wasn't tested for distortions or unstable vibrations. Its cell is converged to about 0.3% by its stress, with any steps made between relaxations in fixed cells.", "The space group and the ground state are the bulk crystal's, as are the sizes of the errors in the later notes, though their warnings about the method hold for the layer too.", "The remaining notes are on the crystal's structure and ground state.", "r²SCAN leaves the 4f electron of trivalent Ce at the Fermi level, which can make an insulator a metal. A partly filled 4f shell has several states in r²SCAN, and a calculation can end in one that is up to 0.1 eV per atom above the lowest."], "caution": "Some of these results are doubtful; see the notes after them.", "values": {"exfoliation_energy_meV_per_Å2": 12.7, "exfoliation_energy_meV_per_atom": 63, "layer_band_gap_eV": 0.88, "layer_gap_is_direct": null, "layer_least_direct_gap_eV": 0.89, "layer_least_direct_gap_at": "k = (0.5, 0)", "layer_band_gap_hse06_eV": 1.83, "layer_band_gap_with_spin_orbit_eV": 0.81, "layer_ionisation_energy_eV": 6.42, "layer_electron_affinity_eV": 5.54, "layer_magnetic_order": "none", "layer_thickness_between_outermost_nuclei_Å": 4.07, "layer_strain_when_freed_percent": {"least": -0.5, "greatest": 0.6}, "layer_spacing_in_the_crystal_Å": 6.88, "shortest_contact_between_layers_Å": 3.65}, "structure": {"free_layer": {"layer_group_in_its_standard_setting": "c2/m11", "cell": {"a": 7.544, "b": 7.544, "gamma": 119.23}, "columns": ["element", "x", "y", "height_Å"], "atoms": [["Ce", 0.1452, 0.8548, 0.0], ["Ce", 0.8548, 0.1452, 0.0], ["S", 0.9739, 0.9739, -2.033], ["S", 0.7569, 0.7569, -0.837], ["S", 0.2431, 0.2431, 0.837], ["S", 0.026, 0.0261, 2.033], ["I", 0.1378, 0.5187, -1.849], ["I", 0.5187, 0.1378, -1.849], ["I", 0.4813, 0.8622, 1.849], ["I", 0.8622, 0.4813, 1.849]], "relaxed_in": "r²SCAN+rVV10"}, "bulk_crystal": {"cell": {"a": 7.541, "b": 7.575, "c": 8.029, "alpha": 65.99, "beta": 61.47, "gamma": 60.29}, "sites": [["Ce", "2i", 0.1448, 0.1421, 0.0018], ["S", "2i", 0.1424, 0.0468, 0.7033], ["S", "2i", 0.293, 0.7849, 0.8762], ["I", "2i", 0.0421, 0.4172, 0.2621], ["I", "2i", 0.4193, 0.7927, 0.2675]], "relaxed_in": "r²SCAN+rVV10", "starting_structure": "a calculated one from the Alexandria database"}}, "ground_state": {"method": "r²SCAN+rVV10", "program": "dft", "energy_above_hull_meV_per_atom": 12, "magnetic_order": "none"}, "notes_on_the_results": {"notes": ["The layer's gap comes out indirect, with its valence top at k = (0.5, 0) and its conduction bottom at k = (0.5, −0.5), but by under 0.1 eV, too little for the method to settle.", "In HSE06, by the DFT code, at the same positions and without spin–orbit coupling, the layer's gap is 1.83 eV, direct or nearly so. The crystal's gap in HSE06 is 1.66 eV.", "In the DFT code's r²SCAN+rVV10, the layer's gap is 0.81 eV with spin–orbit coupling and 0.88 eV without.", "The remaining notes are on the crystal's structure and ground state.", "At its size, the gap in r²SCAN+rVV10 is typically 20 to 40% too narrow, by our tests, and can be under half the real one.", "Its Ce comes out tetravalent, with no moment, which is doubtful in a compound without N, O, F or Cl: in our tests Ce was trivalent in all 30 such compounds that had a gap and a measured structure, though most of their formulas ask for that. So the real crystal, if it exists, may have moments on Ce, and then a narrower gap or none, whatever the method's usual error."]}, "run_times": {"this_property": ["r²SCAN+rVV10 single point, 10 runs (10 atoms, 96 k-points): 6 to 18 s each on 16 vCPUs, summing to 91 s.", "r²SCAN+rVV10 single point, 3 runs (10 atoms, 16 k-points, cell with vacuum): 11 to 15 s each on 4 vCPUs (AMD EPYC), summing to 38 s.", "r²SCAN+rVV10 relaxation in a fixed cell, 5 runs (10 atoms, 16 k-points, cell with vacuum): from 7 s (4 steps) to 42 s (6 steps) on 16 vCPUs, summing to 82 s.", "r²SCAN+rVV10 single point with band energies, 4 runs (10 atoms, 16 k-points, cell with vacuum): from 11 s (bands at 38 k-points) to 18 s (bands at 49 k-points) on 16 vCPUs (AMD EPYC), summing to 63 s.", "HSE06 single point (10 atoms, 12 k-points, cell with vacuum): 3.2 min on 32 vCPUs (Intel Xeon).", "HSE06 single point with band energies (10 atoms, 60 k-points, bands at 3 k-points): 3.4 min on 32 vCPUs (Intel Xeon).", "r²SCAN+rVV10+SOC single point with band energies (10 atoms, 16 k-points, bands at 12 k-points, cell with vacuum): 17 s on 16 vCPUs (AMD EPYC).", "Together these used 4.7 vCPU-hours."]}}